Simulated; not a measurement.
{"material": "amorphous SiO₂/largely crystalline HfO₂ with an oxide layer of 75% Tm and 25% C", "family": "dipole layers between amorphous silica and largely crystalline hafnia", "design": {"dopant": "Tm", "codopant": "C", "share": 25}, "added_cations_1e14_per_cm2": {"C": 1.81, "Tm": 5.44}, "method": "Learned potentials made this structure. NEP89 quenched the two films, and PET-MAD relaxed them, and then, with every mass set to 25 u, melted the middle of the stack at 5000 K, held it at 3200 K for 4.5 ps, cooled it to 1400 K in 9 ps and then to 100 K, and relaxed it. r²SCAN in our DFT code at 500 eV (PAW, Γ point, dipole correction) then relaxed it for up to 12 steps, towards 0.12 eV/Å. Atoms tagged 0 stayed where the potentials put them, and those tagged 2 moved as one body. The undoped stacks' and crystalline oxides' values were calculated beforehand in our DFT code, with the same PAW files. A threshold shift is the vacuum step of a blank, which is the same stack with a layer of HfO₂, less this stack's. The learned potential is poor for open 4f shells, so it melted Lu in place of Tm, and only the DFT relaxation tells the two apart. There Tm is trivalent, with its 4f electrons held in the core, so their levels are left out of the gap. In trials with C alone, no chain of bonds joined the silica to the hafnia in 12 of 16 cells. The shift of such a cell is that of two separate faces with the oxide between them, and not of a bonded gate stack. About half of the carbon was free CO₂.", "check_against_measurements": "This method missed its check: for six elements, differences between mean shifts were 0.32 V off, where 0.25 was allowed and predicting no change gives 0.44. That supports a large change's direction, and not its size. The other quantities are unchecked. No measured shift was compared for C. No measured shift was compared for Tm.", "limits": "There is no silicon channel, gate metal or fixed charge, and the layer was put at the interface by hand. The potentials have no explicit long-range electrostatics. PET-MAD's energies favour large dipoles more than r²SCAN's do, so it probably exaggerates differences between layers. The slab's free faces can set its gap. The melt's height is fixed by an assumed volume for each oxide, which the added thickness mostly repeats.", "note": "This is one small glass. Its step scatters from glass to glass by 0.6 to 1.2 V, depending on the layer, so only the mean of many is a prediction. A state's shares are as our DFT code divides it among the atoms, and another division would give other shares.", "caution": "Some of these results are doubtful; see the notes after them.", "zero_of_the_shifts": "The blank only adds HfO₂ to HfO₂, which should shift nothing, yet its vacuum step lies 0.26 ± 0.05 V from that of the stack with no layer, for an unknown cause. So the zero of these shifts is unsure by about that much, and those from the blank were mostly more negative than the measured ones.", "threshold_shift_of_all_cells_V": {"mean": -0.318, "standard_error": 0.092, "cells": 124, "mean_from_the_stack_with_no_layer": -0.047}, "r2SCAN": {"vacuum_step_hafnia_less_silica_eV": 0.016, "slab_gap_eV": 3.888, "highest_filled_state_shares": {"O": 0.95, "Si": 0.0, "Hf": 0.05, "Tm": 0.0, "C": 0.0}, "lowest_empty_state_shares": {"O": 0.49, "Si": 0.01, "Hf": 0.4, "Tm": 0.09, "C": 0.0}, "threshold_shift_V": -0.75, "largest_force_left_eV_per_angstrom": 0.103, "dopants": {"C": {"effective_coordination_number": 2.48, "oxygen_bond_angstrom": 1.222, "share_of_its_oxygens_on_Si": 0.0, "share_of_its_oxygens_on_Hf": 0.2}, "Tm": {"effective_coordination_number": 5.21, "oxygen_bond_angstrom": 2.201, "share_of_its_oxygens_on_Si": 0.33, "share_of_its_oxygens_on_Hf": 0.7}}, "Si_O_Si_bridges": 42, "oxygens_on_one_Si": 11, "O_O_bonds": 0}, "structure_from_the_learned_potentials": {"cell_angstrom": [10.5, 10.5, 30.0], "elements": "O O Si O O O O O O O Si O O O Si Si O O Si Si O O Si Si O O Si O Si Si O Si Si Si Si Si O Si Si O Si O Si O O O O O Si O O O O O O Si O O O O O O O Si O O Si O O O O O O Hf Hf Hf O O O Hf O O O O O Hf O O O Hf Hf Hf O O O Hf O O O O O Hf O O O O O O O Hf O O O O Hf O Hf O O Hf Hf O O O Hf O O O O O Hf O Hf Hf Hf Hf O Hf O O O Hf O Hf O O O O O Tm Tm O O O O O O Tm O O C C Tm Tm Tm", "tags": "101000101101001011110110100000111000111111111010111100001000001000010111221122212111221111121222212112122121221211111212211122222221111211122221111111111111111111111", "positions_angstrom": [[8.568, 8.521, 10.409], [10.096, 2.97, 6.405], [1.301, 9.758, 11.765], [10.276, 7.886, 8.528], [8.275, 9.634, 7.885], [0.673, 5.413, 7.646], [8.41, 5.339, 10.348], [6.567, 9.819, 5.74], [1.246, 6.274, 10.074], [1.507, 0.237, 13.102], [7.968, 6.648, 6.754], [5.752, 10.326, 14.04], [10.433, 0.871, 7.949], [6.603, 4.826, 8.746], [6.426, 9.644, 12.697], [10.237, 1.318, 6.395], [1.521, 6.238, 15.791], [6.924, 5.792, 16.69], [7.323, 1.988, 12.124], [2.329, 5.565, 11.087], [8.426, 7.992, 5.898], [3.428, 1.736, 11.396], [0.626, 7.537, 15.831], [3.906, 7.888, 8.304], [3.596, 6.525, 11.386], [9.047, 0.356, 5.77], [1.273, 0.52, 8.78], [5.052, 3.951, 6.924], [8.095, 9.594, 6.272], [8.754, 8.41, 8.836], [2.823, 4.153, 10.48], [3.968, 8.113, 11.278], [3.12, 2.574, 10.076], [2.573, 0.771, 6.24], [4.541, 2.48, 7.375], [5.128, 10.182, 6.405], [2.601, 8.825, 11.829], [1.028, 10.281, 14.64], [9.044, 8.218, 11.956], [7.779, 8.714, 12.875], [7.059, 5.963, 9.806], [5.178, 8.78, 12.122], [10.334, 5.312, 12.57], [8.396, 1.946, 13.344], [10.004, 4.835, 14.091], [2.347, 10.496, 7.676], [4.884, 4.011, 16.089], [4.578, 6.407, 8.155], [9.047, 3.844, 10.329], [1.487, 5.436, 12.525], [6.188, 6.872, 10.653], [8.036, 2.665, 10.794], [7.896, 7.128, 8.323], [5.435, 1.147, 7.087], [3.135, 2.264, 6.579], [9.962, 4.317, 7.367], [9.92, 0.02, 14.893], [4.354, 2.448, 8.982], [2.32, 7.533, 8.065], [6.473, 6.124, 6.397], [8.878, 5.3, 6.644], [1.109, 0.936, 5.56], [4.095, 8.56, 9.736], [0.96, 6.769, 8.54], [9.624, 3.639, 8.814], [4.681, 8.892, 7.29], [5.628, 5.337, 7.547], [1.807, 1.983, 9.306], [3.78, 10.468, 5.481], [10.385, 9.075, 12.156], [7.285, 0.302, 20.162], [1.087, 10.198, 10.181], [5.844, 5.701, 22.508], [7.099, 2.199, 24.09], [9.379, 4.62, 19.148], [1.205, 1.74, 17.236], [8.568, 5.703, 22.695], [5.845, 2.199, 22.508], [5.807, 0.45, 24.465], [3.361, 3.723, 18.784], [5.806, 7.456, 24.464], [5.056, 2.638, 18.403], [2.266, 3.579, 17.092], [2.147, 4.004, 20.269], [0.552, 3.951, 24.456], [9.684, 7.451, 22.983], [4.839, 3.934, 20.785], [10.004, 0.773, 20.671], [2.281, 1.747, 18.992], [7.751, 8.901, 20.581], [8.613, 5.41, 15.639], [7.101, 9.198, 24.09], [6.629, 7.581, 19.659], [3.32, 2.202, 22.704], [5.848, 9.196, 22.506], [9.682, 3.951, 22.982], [0.553, 0.45, 24.457], [9.364, 7.768, 20.886], [8.569, 9.2, 22.696], [10.335, 2.723, 18.708], [7.711, 3.443, 15.927], [4.432, 7.454, 22.994], [9.601, 4.906, 17.156], [8.249, 7.449, 24.513], [2.994, 3.951, 24.516], [10.126, 4.079, 11.518], [5.806, 3.953, 24.465], [5.992, 2.737, 12.618], [8.247, 3.951, 24.508], [1.844, 9.2, 24.09], [1.926, 8.857, 19.723], [0.552, 7.451, 24.457], [0.368, 8.26, 17.281], [9.504, 7.305, 15.461], [6.511, 3.913, 17.596], [6.863, 8.647, 16.416], [3.82, 9.143, 19.944], [0.595, 5.695, 22.5], [10.125, 0.506, 17.496], [1.846, 5.699, 24.088], [7.101, 5.701, 24.089], [0.11, 6.129, 19.262], [4.436, 0.36, 20.799], [9.846, 3.782, 20.903], [9.682, 0.452, 22.984], [3.317, 9.204, 22.704], [2.993, 0.452, 24.519], [3.318, 5.703, 22.702], [0.592, 2.199, 22.502], [8.248, 0.45, 24.511], [4.433, 0.452, 22.995], [7.656, 2.601, 18.773], [8.924, 1.019, 19.032], [0.178, 8.055, 19.319], [5.663, 5.735, 20.38], [4.434, 3.953, 22.993], [0.134, 2.683, 15.686], [8.855, 1.859, 15.238], [4.903, 6.319, 13.964], [0.594, 9.196, 22.502], [8.565, 2.2, 22.696], [1.846, 2.2, 24.088], [2.992, 7.451, 24.517], [0.92, 2.473, 20.471], [1.247, 8.673, 14.831], [7.118, 5.691, 13.743], [7.321, 5.018, 19.35], [7.673, 0.685, 16.439], [4.791, 1.848, 15.515], [8.926, 9.303, 16.541], [4.402, 1.587, 13.18], [4.389, 7.382, 20.811], [3.487, 3.289, 14.487], [8.864, 9.237, 18.857], [6.84, 0.429, 11.761], [9.505, 6.691, 12.29], [4.63, 9.17, 18.097], [5.847, 7.374, 17.685], [1.946, 0.587, 15.719], [4.772, 5.414, 18.531], [5.996, 6.002, 13.833], [4.396, 3.071, 15.419], [5.739, 10.407, 16.237], [1.514, 4.3, 15.185], [5.867, 1.925, 20.299]]}, "structure_after_r2SCAN": {"cell_angstrom": [10.5, 10.5, 30.0], "elements": "O O Si O O O O O O O Si O O O Si Si O O Si Si O O Si Si O O Si O Si Si O Si Si Si Si Si O Si Si O Si O Si O O O O O Si O O O O O O Si O O O O O O O Si O O Si O O O O O O Hf Hf Hf O O O Hf O O O O O Hf O O O Hf Hf Hf O O O Hf O O O O O Hf O O O O O O O Hf O O O O Hf O Hf O O Hf Hf O O O Hf O O O O O Hf O Hf Hf Hf Hf O Hf O O O Hf O Hf O O O O O Tm Tm O O O O O O Tm O O C C Tm Tm Tm", "tags": "101000101101001011110110100000111000111111111010111100001000001000010111221122212111221111121222212112122121221211111212211122222221111211122221111111111111111111111", "positions_angstrom": [[8.597, 8.541, 10.403], [10.096, 2.97, 6.405], [1.339, 9.71, 11.656], [10.276, 7.886, 8.528], [8.275, 9.634, 7.885], [0.673, 5.413, 7.646], [8.365, 5.271, 10.406], [6.567, 9.819, 5.74], [1.285, 6.29, 10.065], [1.68, 0.355, 12.784], [7.968, 6.648, 6.754], [5.908, 10.338, 14.023], [10.433, 0.871, 7.949], [6.603, 4.826, 8.746], [6.515, 9.608, 12.685], [10.237, 1.318, 6.395], [1.956, 6.48, 15.418], [7.312, 6.083, 16.394], [7.408, 1.891, 12.083], [2.435, 5.577, 10.996], [8.426, 7.992, 5.898], [3.483, 1.831, 11.406], [1.054, 7.764, 15.521], [3.906, 7.888, 8.304], [3.714, 6.503, 11.305], [9.047, 0.356, 5.77], [1.273, 0.52, 8.78], [5.052, 3.951, 6.924], [8.095, 9.594, 6.272], [8.754, 8.41, 8.836], [2.866, 4.184, 10.341], [4.026, 8.109, 11.251], [3.136, 2.586, 10.066], [2.573, 0.771, 6.24], [4.541, 2.48, 7.375], [5.128, 10.182, 6.405], [2.582, 8.703, 11.744], [1.386, 10.517, 14.374], [9.107, 8.22, 11.931], [7.811, 8.583, 12.869], [7.059, 5.942, 9.827], [5.18, 8.854, 12.11], [10.47, 5.319, 12.412], [8.534, 1.974, 13.248], [10.198, 4.864, 13.927], [2.347, 10.496, 7.676], [5.354, 4.28, 15.781], [4.578, 6.407, 8.155], [9.058, 3.801, 10.322], [1.63, 5.406, 12.436], [6.234, 6.924, 10.637], [8.094, 2.591, 10.746], [7.896, 7.128, 8.323], [5.435, 1.147, 7.087], [3.135, 2.264, 6.579], [9.962, 4.317, 7.367], [10.313, 0.264, 14.701], [4.354, 2.448, 8.982], [2.32, 7.533, 8.065], [6.473, 6.124, 6.397], [8.878, 5.3, 6.644], [1.109, 0.936, 5.56], [4.138, 8.583, 9.715], [0.96, 6.769, 8.54], [9.624, 3.639, 8.814], [4.681, 8.892, 7.29], [5.628, 5.337, 7.547], [1.807, 1.959, 9.343], [3.78, 10.468, 5.481], [10.412, 9.129, 12.157], [7.887, 0.586, 19.861], [1.088, 10.095, 10.086], [6.526, 6.002, 22.158], [7.781, 2.5, 23.74], [9.925, 4.871, 18.816], [1.731, 1.982, 16.908], [9.25, 6.004, 22.345], [6.527, 2.5, 22.158], [6.489, 0.751, 24.115], [3.9, 3.972, 18.398], [6.488, 7.756, 24.114], [5.605, 2.858, 18.076], [2.727, 3.858, 16.766], [2.749, 4.268, 19.903], [1.234, 4.252, 24.106], [10.366, 7.752, 22.633], [5.478, 4.213, 20.468], [10.617, 1.066, 20.333], [2.855, 1.99, 18.624], [8.308, 9.174, 20.274], [8.982, 5.729, 15.374], [7.783, 9.498, 23.74], [7.202, 7.87, 19.301], [4.002, 2.503, 22.354], [6.53, 9.497, 22.156], [10.364, 4.252, 22.632], [1.235, 0.751, 24.107], [9.927, 8.022, 20.556], [9.251, 9.501, 22.346], [10.898, 2.985, 18.346], [8.146, 3.711, 15.698], [5.114, 7.755, 22.644], [10.04, 5.207, 16.824], [8.931, 7.75, 24.163], [3.676, 4.252, 24.166], [10.231, 4.067, 11.408], [6.488, 4.254, 24.115], [6.037, 2.551, 12.545], [8.929, 4.252, 24.158], [2.526, 9.501, 23.74], [2.479, 9.102, 19.405], [1.234, 7.752, 24.107], [0.823, 8.456, 16.976], [9.939, 7.565, 15.12], [7.007, 4.191, 17.332], [7.322, 8.956, 16.213], [4.342, 9.465, 19.711], [1.277, 5.996, 22.15], [10.75, 0.699, 17.236], [2.528, 6.0, 23.738], [7.783, 6.002, 23.74], [0.668, 6.373, 18.91], [5.043, 0.683, 20.478], [10.478, 4.066, 20.555], [10.364, 0.753, 22.634], [3.999, 9.504, 22.354], [3.675, 0.752, 24.169], [4.0, 6.004, 22.352], [1.274, 2.5, 22.152], [8.93, 0.75, 24.161], [5.115, 0.753, 22.645], [8.226, 2.923, 18.523], [9.497, 1.294, 18.712], [0.73, 8.294, 19.012], [6.248, 6.02, 20.06], [5.116, 4.254, 22.643], [0.582, 2.869, 15.406], [9.248, 2.123, 15.049], [5.171, 6.496, 13.869], [1.276, 9.497, 22.152], [9.247, 2.501, 22.346], [2.528, 2.501, 23.738], [3.674, 7.752, 24.167], [1.513, 2.744, 20.118], [1.684, 8.935, 14.578], [7.295, 5.616, 13.54], [7.886, 5.331, 19.024], [8.197, 0.971, 16.366], [5.194, 2.097, 15.342], [9.387, 9.534, 16.329], [4.378, 1.508, 13.229], [4.991, 7.693, 20.462], [3.876, 3.503, 14.279], [9.432, 9.516, 18.576], [7.07, 0.304, 11.722], [9.652, 6.699, 12.149], [5.125, 9.524, 17.852], [6.242, 7.648, 17.39], [2.463, 0.895, 15.233], [5.3, 5.647, 18.224], [6.22, 6.051, 13.699], [4.827, 3.323, 15.172], [6.181, 10.723, 16.191], [1.885, 4.522, 14.868], [6.493, 2.236, 19.981]]}, "notes_on_the_results": {"known_limit": "Where our DFT code holds a lanthanide's 4f shell in the core, it uses pslibrary's PAW files with an added f projector. That projector was set by agreement with VASP, so a repeat in VASP isn't wholly independent. "}, "run_times": ["melt and quench of 2 cells with the learned potential PET-MAD, 64 runs (165 atoms): 2,733 to 6,020 s each on 4 vCPUs (AMD EPYC).", "r²SCAN relaxation in our DFT code, 126 runs (165 atoms): 150 to 1,183 s each on 16 vCPUs (AMD EPYC, Intel Xeon).", "HSE06 single point in our DFT code, 4 runs (165 atoms): 540 to 1,807 s each on 16 vCPUs (AMD EPYC, Intel Xeon)."]}